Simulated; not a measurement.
{"formula": "VBSe3", "space_group": "R-3", "property": "one free layer's structure and bands, and the energy to peel it off the crystal", "method": {"name": "r²SCAN+rVV10", "program": "dft", "known_error": "Layers with moments or a Hubbard U are all but untested against measurement, and in our tests of r²SCAN+rVV10 on others its exfoliation energies lay within the wide scatter of measurements for three crystals and 35% under the one measurement for a fourth, and of gapless layers only graphene has been compared, whose work function it put 0.3 eV too low."}, "notes": ["The layer's values leave out spin–orbit coupling.", "The free layer keeps the order of spins that it has within the crystal, and no other was tried.", "r²SCAN can give a metal moments that the real one lacks, so the layer's may be false, and so may the bands that it has with them.", "The shortest contact between the crystal's layers is Se–Se.", "The layer was relaxed with about 14 Å of vacuum between its images, keeping its symmetry, and wasn't tested for distortions or unstable vibrations. Its cell is converged to about 0.3% by its stress, with any steps made between relaxations in fixed cells.", "The space group and the ground state are the bulk crystal's, as are the sizes of the errors in the later notes, though their warnings about the method hold for the layer too.", "The remaining notes are on the crystal's structure and ground state.", "Without a U, r²SCAN+rVV10 can turn an insulating sulfide or selenide with moments into a metal, as r²SCAN did GaV₄S₈ in our tests, though most such metals had no gap in HSE06 either.", "r²SCAN+rVV10 can give a metal moments that are too large, or that the real one lacks, and can choose the wrong order."], "caution": "The crystal's structure or ground state is in some doubt; see the notes after the results.", "values": {"exfoliation_energy_meV_per_Å2": 24.3, "exfoliation_energy_meV_per_atom": 76, "layer_band_gap_eV": 0.0, "layer_states_at_fermi_level_per_eV_per_atom": 0.45, "layer_work_function_eV": 6.07, "layer_magnetic_order": "ferromagnetic", "layer_net_moment_μB_per_formula_unit": 1.08, "layer_thickness_between_outermost_nuclei_Å": 3.05, "layer_strain_when_freed_percent": -0.7, "layer_spacing_in_the_crystal_Å": 5.97, "shortest_contact_between_layers_Å": 3.56}, "structure": {"free_layer": {"layer_group_in_its_standard_setting": "p-31m", "cell": {"a": 5.973, "b": 5.973, "gamma": 120.0}, "columns": ["element", "x", "y", "height_Å", "moment_within_its_sphere_μB"], "atoms": [["V", 0.3333, 0.6667, 0.0, 1.39], ["V", 0.6667, 0.3333, 0.0, 1.38], ["B", 0.0, 0.0, -0.873, -0.03], ["B", 0.0, 0.0, 0.873, -0.03], ["Se", 0.0, 0.677, -1.525, -0.07], ["Se", 0.323, 0.323, -1.525, -0.07], ["Se", 0.677, 0.0, -1.525, -0.07], ["Se", 0.0, 0.323, 1.525, -0.07], ["Se", 0.323, 0.0, 1.525, -0.07], ["Se", 0.677, 0.677, 1.525, -0.07]], "relaxed_in": "r²SCAN+rVV10"}, "bulk_crystal": {"cell": {"a": 6.017, "c": 17.923}, "sites": [["V", "6c", 0, 0, 0.1669], ["B", "6c", 0, 0, 0.4522], ["Se", "18f", 0.0008, 0.323, 0.5834]], "relaxed_in": "r²SCAN+rVV10", "starting_structure": "a calculated one from the Alexandria database"}}, "ground_state": {"method": "r²SCAN+rVV10", "program": "dft", "energy_above_hull_meV_per_atom": 67, "magnetic_order": "ferromagnetic", "kind_of_order_is_decided_in_this_method": false}, "notes_on_the_results": {"notes": ["The remaining notes are on the crystal's structure and ground state.", "The magnetic order is undecided, since the lowest states are too close to rank with confidence."]}, "run_times": {"this_property": ["r²SCAN+rVV10 single point, 8 runs (10 atoms, spin-polarised): from 12 s (81 k-points, cell with vacuum) to 73 s (891 k-points) on 16 vCPUs (AMD EPYC), summing to 6.2 min.", "r²SCAN+rVV10 relaxation in a fixed cell, 3 runs (10 atoms, 81 k-points, spin-polarised, cell with vacuum, 6 steps): 15 to 21 s each on 16 vCPUs (AMD EPYC), summing to 52 s.", "r²SCAN+rVV10 single point with band energies, 3 runs (10 atoms, 100 k-points, spin-polarised, cell with vacuum): from 26 s (bands at 55 k-points) to 36 s (bands at 62 k-points) on 16 vCPUs (AMD EPYC), summing to 89 s.", "Together these used 2.3 vCPU-hours."]}}